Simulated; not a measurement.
{"formula": "Ba3Cu9Zn2", "space_group": "Immm", "property": "electric field gradients and quadrupole couplings", "method": {"name": "r²SCAN", "program": "dft", "known_error": "In our tests on 74 crystals, 83 quadrupole couplings of various elements lay typically 10% from the measured ones, and within 25% four times in five, though small ones can be far off."}, "notes": ["The gradients are for atoms at rest. Vzz is the tensor's principal value of largest size. A coupling is the size of eQVzz/h, for the isotope's tabulated quadrupole moment Q (Stone, IAEA, INDC(NDS)-0833, 2021). A site's number counts its element's sites in the structure's order."], "caution": "Some of these results are doubtful; see the notes after them.", "structure": {"cell": {"a": 4.225, "b": 10.509, "c": 12.469}, "sites": [["Ba", "2a", 0, 0, 0], ["Ba", "4i", 0, 0, 0.2997], ["Cu", "2d", 0.5, 0, 0.5], ["Cu", "8l", 0, 0.2879, 0.1032], ["Cu", "8l", 0, 0.2847, 0.3033], ["Zn", "4h", 0, 0.2264, 0.5]], "relaxed_in": "r²SCAN", "starting_structure": "a calculated one from the Alexandria database"}, "values": {"sites": {"Ba1": {"Vzz_1e21_V_per_m2": -15.1, "asymmetry": 0.5, "isotope": "137Ba", "quadrupole_coupling_size_MHz": 86.3, "highest_NQR_line_MHz": 44.9}, "Ba2": {"Vzz_1e21_V_per_m2": 8.56, "asymmetry": 0.96, "isotope": "137Ba", "quadrupole_coupling_size_MHz": 48.8, "highest_NQR_line_MHz": 27.9}, "Cu1": {"Vzz_1e21_V_per_m2": -5.54, "asymmetry": 0.24, "Vzz_axis": "along b", "isotope": "63Cu", "quadrupole_coupling_size_MHz": 29.5, "highest_NQR_line_MHz": 14.9}, "Cu2": {"Vzz_1e21_V_per_m2": 5.75, "asymmetry": 0.4, "Vzz_axis": "at 77° to its shortest bond (to Zn)", "isotope": "63Cu", "quadrupole_coupling_size_MHz": 30.6, "highest_NQR_line_MHz": 15.7}, "Cu3": {"Vzz_1e21_V_per_m2": 7.59, "asymmetry": 0.07, "Vzz_axis": "along b", "isotope": "63Cu", "quadrupole_coupling_size_MHz": 40.4, "highest_NQR_line_MHz": 20.2}, "Zn": {"Vzz_1e21_V_per_m2": 7.49, "asymmetry": 0.15, "isotope": "67Zn", "quadrupole_coupling_size_MHz": 22.1, "highest_NQR_line_MHz": 6.6}}}, "ground_state": {"method": "r²SCAN", "program": "dft", "energy_above_hull_meV_per_atom": 47, "magnetic_order": "none"}, "notes_on_the_results": {"notes": ["By Löwdin's projections, Cu1's d orbitals hold 9.81 electrons, and dxy + dx²−y² − (dxz + dyz)/2 − dz² is +0.01, with z along the axis of Vzz; Cu2's d orbitals hold 9.79 electrons, and dxy + dx²−y² − (dxz + dyz)/2 − dz² is −0.01, with z along the axis of Vzz; Cu3's d orbitals hold 9.79 electrons, and dxy + dx²−y² − (dxz + dyz)/2 − dz² is −0.02, with z along the axis of Vzz. These counts move charge from anions to cations, so they compare only between sites with like neighbours, and to about 0.03 electron. A positive imbalance makes Vzz more positive, but uneven p orbitals, which aren't counted, often outweigh it.", "At Ba1, Ba2 and Zn, a coarser mesh of k-points may change the gradient by up to a quarter, or by 0.04 × 10²¹ V/m² where it is small.", "Where the asymmetry is near 1, Vzz's sign and axis say little."]}, "run_times": {"this_property": ["r²SCAN single point with electric field gradients, 2 runs (14 atoms): 26 s (675 k-points) and 60 s (324 k-points) on 16 vCPUs (Intel Xeon).", "r²SCAN single point (14 atoms, 324 k-points): 34 s on 16 vCPUs (Intel Xeon).", "Together these used 32 vCPU-minutes."]}}